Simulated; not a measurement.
{"formula": "LaPO4", "space_group": "P2_1/c", "property": "the elastic constants, and the bulk, shear and Young's moduli, in a hybrid", "method": {"name": "small strains in a hybrid, starting from the crystal as relaxed in B3LYP", "program": "dft", "run_in": "B3LYP", "as_run": ["The DFT code strained the relaxed crystal in B3LYP. Its stresses are corrected for a coarse k-mesh by runs of r²SCAN."], "in_general": "The crystal is strained slightly along each independent direction, in the hybrid that relaxed it and its own magnetic order. Each cell's atoms are relaxed on a coarse k-mesh, and r²SCAN's change of stress on a fine one corrects for that, except in a magnetic or correlated insulator, or where a strain nearly closes r²SCAN's gap. The moduli are Hill's means at 0 K. The DFT code relaxes the crystal and each strained cell's atoms, and gives the stresses. Our own scripts combine them and fit the constants."}, "notes": ["The DFT code strained the relaxed crystal in B3LYP. Its stresses are corrected for a coarse k-mesh by runs of r²SCAN."], "values": {"bulk_modulus_in_GPa": 106, "shear_modulus_in_GPa": 50, "Young's_modulus_in_GPa": 129}, "structure": {"cell": {"a": 6.574, "b": 7.162, "c": 8.344, "beta": 125.98}, "sites": [["La", "4e", 0.1883, 0.1582, 0.2853], ["P", "4e", 0.3055, 0.6608, 0.196], ["O", "4e", 0.1182, 0.6732, 0.6193], ["O", "4e", 0.1914, 0.5072, 0.2496], ["O", "4e", 0.3324, 0.6017, 0.0316], ["O", "4e", 0.4255, 0.212, 0.13]], "relaxed_in": "B3LYP", "starting_structure": "a measured one from the Crystallography Open Database"}, "notes_on_the_results": {"notes": ["Elastic constants in GPa (atoms relaxed under strains of about 1%, x along a and y in the plane of a and b): C₁₁ = 229, C₁₂ = 70.4, C₁₃ = 69.3, C₂₂ = 183, C₂₃ = 67.2, C₃₃ = 157, C₄₄ = 46.3, C₅₅ = 44.3, C₆₆ = 45.7, C₁₅ = −3.0, C₂₅ = −15.0, C₃₅ = −13.9, C₄₆ = −9.8.", "A polycrystal, by Hill's mean: bulk modulus 106 GPa, shear modulus 49.8 GPa, Young's modulus 129 GPa, Poisson's ratio 0.30.", "Held at the hybrid's lattice and not its own, and with its atoms relaxed, r²SCAN gives a bulk modulus of 99.3 GPa and a shear modulus of 48.3 GPa."]}, "run_times": {"this_calculation": ["r²SCAN relaxation in a fixed cell for the elastic constants, 9 runs (24 atoms, 60 k-points, 6 steps): 31 to 89 s each on 16 vCPUs, summing to 7.3 min.", "B3LYP relaxation in a fixed cell for the elastic constants, 8 runs (24 atoms, 12 k-points): from 98 s to 7.6 min (both of those: 5 steps) on 16 vCPUs, summing to 26 min.", "r²SCAN single point for the elastic constants, 12 runs (24 atoms): from 6 s (12 k-points) to 16 s (60 k-points) on 4 vCPUs (AMD EPYC), summing to 1.9 min.", "r²SCAN single point for the elastic constants, 4 runs (24 atoms, 60 k-points): 5 to 10 s each on 16 vCPUs, summing to 31 s.", "Together these used 9.1 vCPU-hours."]}}